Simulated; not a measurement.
{"formula": "Ba3YFe2O8", "space_group": "P-3m1", "property": "magnetic ground state among collinear orders", "method": {"name": "r²SCAN+U (U = 2.5 eV on Fe)", "program": "dft", "known_error": "On oxides and halides with a U in our tests, it told rightly whether a magnet has a net moment or is an antiferromagnet in 158 of 184, missed measured ordered moments by 0.3 μB on average, and gave an order to 10 of 11 that really have none. Its competing phases and elements may have used any of our builds. Put on one zero, their energies agreed within 0.13 meV per atom in nine of ten, but about one magnetic run in fifty ended in another state."}, "notes": ["The moments are spins alone, and a site's is that within a sphere whose radius is about 0.4 of its atom's shortest bond.", "A label such as O1 counts that element's sites, in the structure's order.", "The polarisation is averaged over about 0.1 eV."], "caution": "Some of these results are doubtful; see the notes after them.", "values": {"magnetic_order": "ferromagnetic", "kind_of_order_is_decided_in_this_method": false, "net_moment_μB_per_formula_unit": 9.0, "magnetisation_T": 0.45, "site_moments_μB": {"Y": 0.03, "Fe": 3.47, "O1": 0.13, "O2": 0.09}, "spin_polarisation_at_fermi_level_percent": 100, "whole_band_gap_of_the_insulating_spin_eV": 3.61, "list_of_orders": [{"order": "parallel spins", "energy_meV_per_magnetic_atom": 0}, {"order": "spins opposed in all of the Fe–Fe pairs at 4.70 Å and none at 5.53 Å", "energy_meV_per_magnetic_atom": 5.0}, {"order": "spins opposed in 2/3 of the Fe–Fe pairs at 4.70 Å and 2/3 at 5.53 Å", "energy_meV_per_magnetic_atom": 12.0}, {"order": "spins opposed in 1/3 of the Fe–Fe pairs at 4.70 Å and 2/3 at 5.53 Å", "energy_meV_per_magnetic_atom": 17.7}]}, "structure": {"cell": {"a": 5.952, "c": 7.536}, "sites": [["Ba", "1a", 0, 0, 0], ["Ba", "2d", "1/3", "2/3", 0.3442], ["Y", "1b", 0, 0, 0.5], ["Fe", "2d", "1/3", "2/3", 0.7875], ["O", "2d", "1/3", "2/3", 0.0231], ["O", "6i", 0.1698, 0.8302, 0.6824]], "relaxed_in": "r²SCAN+U (U = 2.5 eV on Fe)", "starting_structure": "a calculated one from the Alexandria database"}, "ground_state": {"method": "r²SCAN+U", "program": "dft", "energy_above_hull_meV_per_atom": 84}, "notes_on_the_results": {"notes": ["By their coarse meshes of k-points, the list's energies can be several meV off.", "The magnetic order is undecided, since the lowest states are too close to rank with confidence. One of them has opposed spins and no net moment, and the values are for another.", "No state is clearly lower than this one, of those found from 14 collinear starts. The list's distances and energies, per Fe, are from rougher runs with fewer k-points, on the structure relaxed from parallel spins. With the two compared states relaxed and with the full k-points, the best other state (spins opposed in half of the pairs at 4.70 Å and 1/3 at 5.53 Å) lies 0.6 meV per Fe lower. That is so slight that parallel spins are shown by convention. The gap depends on the order: in r²SCAN+U and on the same k-points, another state, with opposed spins and no net moment, has a gap of 0.26 eV. The list leaves out further states, from +34 up.", "The best other state, which lay at +39 meV per Fe in the rougher runs, has relaxed into a structure that differs from the ground state's by a strain of up to 1.1% and shifts of up to 0.31 Å. A start with parallel spins that is relaxed from there reaches no clearly lower form.", "The Fe ions lie on a symmetry axis and, by a rough count from the net moment, may have their d level partly filled. Uniform strains that split it led to no clearly lower state, but no run started from a Jahn–Teller distortion that alternates from ion to ion. So r²SCAN+U could have missed a gap that needs such a distortion, or an order of the orbitals or charges.", "The electrons with a U may settle in several states, and this is the lowest that a search found in this cell.", "The ground state's Fermi level lies about 0.1 eV below a gap of about 2.6 eV, with 1 hole between them for every 14 atoms. It is a half-metal, with its gap in the minority spin.", "The crystal comes out as a metal with its U, which suits insulators: a U favours moments, and an order of charges or orbitals that would open a gap can be missed."]}}